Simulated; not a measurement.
{"formula": "TlCaUBr6", "space_group": "P-31c", "property": "refractive index and optical absorption", "method": {"name": "r²SCAN+U by independent particles, moved to HSE06's gap, without excitons, local fields, phonons or spin–orbit coupling", "program": "dft", "known_error": "We have no test on magnets, and in our tests on 54 other crystals with direct gaps over 1.2 eV, it missed the refractive index measured below the gap by 3% on average."}, "notes": ["In a magnet one shift for all transitions is crude, and those within an ion's own shell, which colour many such crystals, are missing. With Tl and uranium, spin–orbit coupling could lower the edge by anything from almost nothing to about 1.2 eV, and no value from this spectrum is corrected for that. If p, d or f levels of Tl and uranium form a band edge, spin–orbit coupling mixes them, which can brighten a weak or forbidden transition, though not one that parity forbids. r²SCAN+U misplaces the f levels of uranium, so the transitions from or to them are unreliable.", "Spin–orbit coupling, which is left out, splits a partly filled f shell, and may change the gap and this spectrum markedly.", "The onsets share the error of HSE06's gap. We have no test on such magnets, and in our tests on four magnetic dioxides of actinides HSE06 missed the measured gap by 0.3 eV on average.", "The remaining notes are on the crystal's structure and ground state.", "The ground state's moments on uranium are the spins alone, without the orbital moments that spin–orbit coupling brings. The real moments on uranium, and their order, may be quite different, or they may vanish.", "In our tests on UO₂, CeO₂ and CeF₃, the gap in r²SCAN+U was about 1 to 3 eV too narrow (against the measured gaps in Chen and Kaltsoyannis, J. Phys. Chem. C 126, 11426, 2022; Lukens et al., Chemical Science, 2023; and Itoh et al., Journal of Luminescence, 2009).", "With spin–orbit coupling a gap in r²SCAN+U is usually too narrow, so it needn't be nearer the real one than the gap without.", "r²SCAN+U can choose the wrong magnetic order, or give one to a crystal that really has none."], "caution": "The crystal's structure or ground state is in some doubt; see the notes after the results.", "values": {"refractive_index_at_long_wavelengths": 1.84, "electronic_permittivity": 3.37, "refractive_index_at_589_nm": 1.9, "refractive_index_at_589_nm_by_polarisation": {"across c": 1.9, "along c": 1.88}, "birefringence_at_long_wavelengths": 0.017, "birefringence_at_589_nm": 0.019, "abbe_number": 16, "onset_of_direct_absorption_at_1_per_μm_eV": 3.05, "onset_above_band_gap_eV": 0.02, "onset_of_direct_absorption_at_10_per_μm_eV": 3.43, "direct_absorption_at_589_nm_per_μm": 0, "efficiency_of_an_ideal_solar_cell_0.5_μm_thick_by_direct_absorption_percent": 3.9}, "structure": {"cell": {"a": 7.563, "c": 14.051}, "sites": [["Tl", "2b", 0, 0, 0], ["Ca", "2c", "1/3", "2/3", 0.25], ["U", "2d", "2/3", "1/3", 0.25], ["Br", "12i", -0.0029, 0.3658, 0.6324]], "relaxed_in": "r²SCAN+U (U = 1 eV on uranium)", "starting_structure": "a calculated one from the Alexandria database"}, "ground_state": {"method": "r²SCAN+U", "program": "dft", "energy_above_hull_meV_per_atom": 27, "magnetic_order": "ferromagnetic", "kind_of_order_is_decided_in_this_method": false}, "notes_on_the_results": {"notes": ["Every transition is moved up by 0.63 eV, which makes the least direct gap 3.03 eV, as in HSE06. That is also its band gap.", "The transition across r²SCAN+U's least direct gap, at M, is weak: its Kane energy 2|p|²/m is 0.22 eV, as a mean over polarisations (0.18 across c and 0.29 along c). That is summed over the 6 transitions within about 0.03 eV of the lowest. The first transition at that point whose mean Kane energy is 1 eV or more lies 2.36 eV higher.", "The polarisations' onsets lie close together: their spread, from where one reaches 1 per μm to where all do, is 0.02 eV.", "Up to 10 eV, the mean ε₂, smoothed by 0.1 eV, has peaks of 0.99 at 3.5 eV, 5.3 at 6.7 eV and 3.9 at 9.5 eV.", "Sunlight (AM1.5G) offers 1.7 mA/cm² above the band gap of 3.03 eV, of which a film 500 nm thick on a mirror, with no reflection at its front, absorbs 1.6. With only the radiative loss of a perfect absorber with that gap, a film's efficiency would be 3.9%.", "The remaining notes are on the crystal's structure and ground state.", "The magnetic order is undecided, since the lowest states are too close to rank with confidence. The spins lie 7.6 Å or more apart and hardly couple, so they would be paramagnetic at all but the lowest temperatures.", "The gap depends on the order: in r²SCAN+U and on the same k-points, another state, with opposed spins and no net moment, has a gap that is 0.07 eV wider."]}, "run_times": {"this_property": ["HSE06 single point with band energies (18 atoms, 12 k-points, bands at 3 k-points, spin-polarised): 5.8 min on 16 vCPUs (Intel Xeon).", "HSE06 single point with band energies (18 atoms, 12 k-points, bands at 3 k-points, spin-polarised): 3.8 min on 32 vCPUs (Intel Xeon).", "PBEsol+U single point, 7 runs (18 atoms, 4 k-points, spin-polarised): 20 s to 5.0 min each on 4 vCPUs (Intel Xeon), summing to 21 min.", "PBEsol+U search for the lowest filling of the orbitals (18 atoms, 4 k-points, spin-polarised, light settings): 10 min on 4 vCPUs (Intel Xeon).", "r²SCAN+U single point with independent-particle optics, 2 runs (18 atoms, 75 k-points, spin-polarised): 78 s (1 k-point for the optics, 73 empty bands) and 22 min (151 empty bands, k·p interpolation between the k-points) on 16 vCPUs (Intel Xeon).", "Together these used 12 vCPU-hours."]}}